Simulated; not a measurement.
{"formula": "Rb2CuAgH4", "space_group": "Fddd", "property": "electric field gradients and quadrupole couplings", "method": {"name": "r²SCAN", "program": "dft", "known_error": "In our tests on 74 crystals, 83 quadrupole couplings of various elements lay typically 10% from the measured ones, and within 25% four times in five, though small ones can be far off."}, "notes": ["The gradients are for atoms at rest. Vzz is the tensor's principal value of largest size. A coupling is the size of eQVzz/h, for the isotope's tabulated quadrupole moment Q (Stone, IAEA, INDC(NDS)-0833, 2021).", "Our tests had no ²H.", "The remaining notes are on the crystal's structure and ground state.", "The gap in r²SCAN is typically 20 to 30% too narrow, by our tests."], "caution": "Some of these results are doubtful; see the notes after them.", "structure": {"origin_choice": 2, "cell": {"a": 4.963, "b": 11.633, "c": 21.104}, "sites": [["Rb", "16g", 0.125, 0.125, 0.452], ["Cu", "8a", 0.125, 0.125, 0.125], ["Ag", "8b", 0.125, 0.125, 0.625], ["H", "32h", 0.0884, 0.2923, 0.3322]], "relaxed_in": "r²SCAN", "starting_structure": "a calculated one from the Alexandria database"}, "values": {"sites": {"Rb": {"Vzz_1e21_V_per_m2": 3.31, "asymmetry": 0.79, "isotope": "87Rb", "quadrupole_coupling_size_MHz": 10.7, "highest_NQR_line_MHz": 5.87}, "Cu": {"Vzz_1e21_V_per_m2": -4.01, "asymmetry": 0.02, "Vzz_axis": "along a", "isotope": "63Cu", "quadrupole_coupling_size_MHz": 21.3, "highest_NQR_line_MHz": 10.7}, "Ag": {"Vzz_1e21_V_per_m2": -16.0, "asymmetry": 0.06}, "H": {"Vzz_1e21_V_per_m2": -0.4, "asymmetry": 0.86, "isotope": "2H", "quadrupole_coupling_size_MHz": 0.027, "highest_NQR_line_MHz": 0.026}}}, "ground_state": {"method": "r²SCAN", "program": "dft", "energy_above_hull_meV_per_atom": 20, "magnetic_order": "none"}, "notes_on_the_results": {"notes": ["By Löwdin's projections, Cu's d orbitals hold 9.81 electrons, and dxy + dx²−y² − (dxz + dyz)/2 − dz² is +0.02, with z along the axis of Vzz. These counts move charge from anions to cations, so they compare only between sites with like neighbours, and to about 0.03 electron. A positive imbalance makes Vzz more positive, but uneven p orbitals, which aren't counted, often outweigh it.", "Where the asymmetry is near 1, Vzz's sign and axis say little."]}, "run_times": {"this_property": ["r²SCAN single point with electric field gradients (16 atoms, 160 k-points): 28 s on 4 vCPUs (Intel Xeon).", "r²SCAN single point (16 atoms, 160 k-points): 37 s on 4 vCPUs (Intel Xeon).", "Together these used 4.3 vCPU-minutes."]}}